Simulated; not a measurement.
{"formula": "Li4V5O10", "space_group": "P1", "property": "refractive index and optical absorption", "method": {"name": "r²SCAN+U by independent particles, moved to HSE06's gap, without excitons, local fields, phonons or spin–orbit coupling", "program": "dft", "known_error": "We have no test on magnets, and in our tests on 54 other crystals with direct gaps over 1.2 eV, it missed the refractive index measured below the gap by 3% on average."}, "notes": ["HSE06 can hold up moments and open a false gap in a compound that is really a metal, as many with one d electron or a mixed valence are.", "The onsets share the error of HSE06's gap. In our tests on seven magnetic oxides of Ti or V, HSE06's gap was 0.9 to 2.2 eV wider than the measured one.", "The remaining notes are on the crystal's structure and ground state.", "In our tests on oxides, the gap in r²SCAN with a U missed measured ones by 0.5 eV on average, and was about as often too wide as too narrow.", "r²SCAN+U can choose the wrong magnetic order, or give one to a crystal that really has none."], "caution": "Some of these results are doubtful; see the notes after them.", "structure": {"cell": {"a": 5.048, "b": 5.13, "c": 7.659, "alpha": 71.52, "beta": 72.23, "gamma": 80.99}, "sites": [["Li", "1a", 0, 0, 0], ["Li", "1a", 0.0053, 0.8392, 0.3788], ["Li", "1a", 0.004, 0.3774, 0.2066], ["Li", "1a", 0.4873, 0.1007, 0.2969], ["V", "1a", 0.0141, 0.6133, 0.778], ["V", "1a", 0.4982, 0.7006, 0.1024], ["V", "1a", 0.5157, 0.93, 0.6728], ["V", "1a", 0.5106, 0.3003, 0.8929], ["V", "1a", 0.5313, 0.5101, 0.4718], ["O", "1a", 0.2726, 0.8227, 0.5453], ["O", "1a", 0.2721, 0.6655, 0.9225], ["O", "1a", 0.2854, 0.4843, 0.3057], ["O", "1a", 0.2881, 0.0534, 0.1213], ["O", "1a", 0.2911, 0.2832, 0.7269], ["O", "1a", 0.7243, 0.1615, 0.4412], ["O", "1a", 0.73, 0.9336, 0.8546], ["O", "1a", 0.7464, 0.5717, 0.6473], ["O", "1a", 0.7449, 0.7457, 0.2405], ["O", "1a", 0.7637, 0.3881, 0.0189]], "relaxed_in": "r²SCAN+U (U = 1 eV on V)", "starting_structure": "a calculated one from the Materials Project"}, "values": {"refractive_index_at_long_wavelengths": 2.21, "electronic_permittivity": 4.86, "refractive_index_at_589_nm": 2.53, "refractive_index_at_589_nm_by_polarisation": {"at 35° from a": 2.19, "at 25° from b": 2.33, "at 26° from c": 2.99}, "birefringence_at_long_wavelengths": 0.317, "birefringence_at_589_nm": 0.799, "abbe_number": null, "onset_of_direct_absorption_at_1_per_μm_eV": 2.23, "onset_above_band_gap_eV": 0.05, "onset_of_direct_absorption_at_10_per_μm_eV": 2.25, "direct_absorption_at_589_nm_per_μm": 0, "efficiency_of_an_ideal_solar_cell_0.5_μm_thick_by_direct_absorption_percent": 17.4}, "ground_state": {"method": "r²SCAN+U", "program": "dft", "energy_above_hull_meV_per_atom": 42, "magnetic_order": "antiferromagnetic"}, "notes_on_the_results": {"notes": ["Every transition is moved up by 1.29 eV, which makes the least direct gap 2.23 eV, as in HSE06. The band gap in HSE06 is 2.18 eV, and without phonons nothing is absorbed between the two.", "The transition across r²SCAN+U's least direct gap is weak: its Kane energy 2|p|²/m is 0.04 eV, as a mean over polarisations. No transition at that point up to 3.0 eV higher has a mean Kane energy of 1 eV. But absorption is strong just above that gap, so the transition across the least direct gap doesn't describe the edge.", "The polarisations' onsets lie close together: their spread, from where one reaches 1 per μm to where all do, is 0.03 eV.", "Up to 9 eV, the mean ε₂, smoothed by 0.1 eV, has peaks of 2.8 at 2.6 eV and 3.5 at 5.9 eV.", "The mean index rises by 0.2120 from 656 to 486 nm, for an Abbe number of 7.2, which doesn't count, since the crystal absorbs at or near those wavelengths.", "Sunlight (AM1.5G) offers 11.0 mA/cm² above the band gap of 2.18 eV, of which a film 500 nm thick on a mirror, with no reflection at its front, absorbs 10.1 by direct transitions. With only the radiative loss of a perfect absorber with that gap, a film's efficiency would be 17.4%. That is as uncertain as the absorption near the edge.", "The shift exceeds the gap that it corrects, so the strength of the absorption near the edge is uncertain. Where that absorption is strong, the index is uncertain too, even at long wavelengths. In a magnet one shift for all transitions is crude, and those within an ion's own shell, which colour many such crystals, are missing."]}, "run_times": {"this_property": ["HSE06 single point with band energies (38 atoms, 24 k-points, bands at 8 k-points, spin-polarised): 5.0 min on 16 vCPUs (AMD EPYC).", "r²SCAN+U single point with independent-particle optics (38 atoms, 192 k-points, 276 bands, k·p interpolation between the k-points, spin-polarised): 11 min on 16 vCPUs (Intel Xeon).", "r²SCAN+U single point with independent-particle optics (38 atoms, 192 k-points, 1 k-point for the optics, 96 empty bands, spin-polarised): 18 min on 16 vCPUs (Intel Xeon).", "Together these used 9.0 vCPU-hours."]}}